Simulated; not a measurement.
{"formula": "NiPtCu", "space_group": "I4mm", "property": "relaxed structure and formation energy", "method": {"name": "r²SCAN", "program": "dft", "known_error": "On magnetic metals in our tests, it missed measured formation enthalpies by 0.08 eV per atom and volumes by 2% on average. Its competing phases and elements may have used any of our builds. Put on one zero, their energies agreed within 0.13 meV per atom in nine of ten, but about one magnetic run in fifty ended in another state."}, "notes": ["A learned potential took the relaxation's first steps, and DFT finished it. No distortion of lower symmetry was looked for, except any that an order of spins or orbitals brings, so the crystal may be unstable against one.", "The values with spin–orbit coupling rest on a further run, with no atom moved and the spins started along c. All the others leave it out.", "The hull is built from a list of measured and predicted phases of these elements, in the same method. Most of those were relaxed by a learned potential and then loosely by DFT, which in a few left the potential's cell as it was.", "In our tests the cohesive energies of 22 transition metals missed by 0.4 eV per atom on average, and a compound carries its elements' errors in proportion.", "The states at the Fermi level are averaged over about 0.1 eV.", "The formation energy is relative to ferromagnetic fcc Ni, fcc Pt and fcc Cu.", "Our list of phases has no other structure of this formula, so none was compared.", "r²SCAN can give a metal moments that are too large, or that the real one lacks, and can choose the wrong order."], "caution": "Some of these results are doubtful; see the notes after them.", "values": {"formation_energy_eV_per_atom": -0.049, "energy_above_hull_meV_per_atom": 87, "cohesive_energy_eV_per_atom": 4.79, "band_gap_eV": 0.0, "states_at_fermi_level_per_eV_per_atom": 0.93, "unenhanced_sommerfeld_coefficient_mJ_per_K2_per_mol_of_atoms": 2.2, "density_g_per_cm3": 13.97, "volume_Å3_per_atom": 12.57, "magnetic_order": "ferromagnetic", "kind_of_order_is_decided_in_this_method": false, "net_moment_μB_per_formula_unit": 0.95, "formation_energy_with_spin_orbit_eV_per_atom": -0.045, "band_gap_with_spin_orbit_eV": 0.0, "states_at_fermi_level_with_spin_orbit_per_eV_per_atom": 0.98, "dimensions_of_bonding": 3, "is_polar": true, "nearest_neighbours_Å": {"Ni–Cu": 2.49, "Ni–Pt": 2.59}, "neighbours": {"Ni": "4 Cu at 2.49 Å, 4 Pt at 2.59 Å and 4 Ni at 2.70 Å [cuboctahedron]", "Pt": "4 Ni at 2.59 Å, 4 Cu at 2.65 Å and 4 Pt at 2.70 Å [cuboctahedron]", "Cu": "4 Ni at 2.49 Å, 4 Pt at 2.65 Å and 4 Cu at 2.70 Å [cuboctahedron]"}, "lowest_mixture_of_other_formulas": [{"formula": "Ni3Pt", "space_group": "Pm-3m", "share_of_atoms": 0.444, "formation_energy_eV_per_atom": -0.09, "structure_is_from": "the Materials Project"}, {"formula": "PtCu", "space_group": "R-3m", "share_of_atoms": 0.333, "formation_energy_eV_per_atom": -0.184, "structure_is_from": "the Materials Project"}, {"formula": "PtCu3", "space_group": "Pm-3m", "share_of_atoms": 0.222, "formation_energy_eV_per_atom": -0.158, "structure_is_from": "the Materials Project"}], "energy_above_that_mixture_meV_per_atom": 87}, "structure": {"cell": {"a": 2.7, "c": 10.342}, "sites": [["Ni", "2a", 0, 0, 0], ["Pt", "2a", 0, 0, 0.3311], ["Cu", "2a", 0, 0, 0.6541]], "relaxed_in": "r²SCAN", "before_relaxation": {"source": "a calculated one from the Alexandria database", "space_group": "I4mm", "cell": {"a": 2.715, "c": 10.547}, "sites": [["Ni", "2a", 0, 0, 0], ["Pt", "2a", 0, 0, 0.3312], ["Cu", "2a", 0, 0, 0.6547]]}}, "notes_on_the_results": {"notes": ["The magnetic order is undecided, since the lowest states are too close to rank with confidence."]}, "run_times": {"relaxation_and_ground_state": ["The learned potential PET-OMat, first guess at the structure, which DFT may not use (3 atoms): 10 s on 4 vCPUs (AMD EPYC).", "r²SCAN single point, 8 runs: from 7 s (3 atoms, 800 k-points, light settings) to 31 s (6 atoms, 400 k-points, spin-polarised, light settings) on 4 vCPUs (Intel Xeon), summing to 2.0 min.", "r²SCAN single point, 5 runs (spin-polarised): from 31 s (12 atoms, 288 k-points, light settings) to 4.3 min (12 atoms, 1,600 k-points) on 16 vCPUs (Intel Xeon), summing to 6.8 min.", "r²SCAN relaxation, 2 runs (spin-polarised): 23 s (3 atoms, 1,125 k-points, 5 steps) and 77 s (6 atoms, 484 k-points, 6 steps) on 4 vCPUs (Intel Xeon).", "r²SCAN relaxation, 3 runs (spin-polarised): from 36 s (3 atoms, 6,400 k-points, 6 steps) to 91 s (12 atoms, 324 k-points, 5 steps) on 16 vCPUs (Intel Xeon), summing to 2.9 min.", "r²SCAN single point with band energies (3 atoms, 6,400 k-points, bands at 544 k-points, spin-polarised): 29 s on 16 vCPUs (Intel Xeon).", "r²SCAN single point with density of states (3 atoms, 3,888 k-points, spin-polarised): 57 s on 4 vCPUs (Intel Xeon).", "r²SCAN+SOC single point with density of states (3 atoms, 3,888 k-points): 41 s on 16 vCPUs (Intel Xeon).", "Together these used 3.2 vCPU-hours."]}}